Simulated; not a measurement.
{"formula": "Cu2GaSeS2", "space_group": "Cc", "property": "Bader charges", "method": {"name": "r²SCAN, with Bader's analysis of the density", "program": "our DFT code", "known_error": "In our tests on over 100 crystals, our DFT code's and VASP's mean charges of an element differed by 0.01 e in the median, and by about 0.3 e at most, in perchlorates, where our DFT code's match a calculation with all the electrons."}, "notes": ["Sites are numbered by element in the order of the structure's list, and are given only where an element's atoms differ by 0.05 e or more.", "A Bader charge is not an oxidation state: in a salt it's usually smaller, and in an alloy it also counts how the atoms share the space.", "Our own script averages the atoms' charges, and gives any maximum of the density on a bond between two like atoms of a non-metal or metalloid to those atoms.", "Electrons between the atoms, as in an electride, count as an atom's unless the density has a maximum there."], "values": {"mean_charges_e": {"Cu": 0.56, "Ga": 1.22, "Se": -0.63, "S": -0.85}, "charges_of_unlike_sites_e": {"S1": -0.88, "S2": -0.82}, "mean_basin_volumes_Å3": {"Cu": 13.7, "Ga": 13.1, "Se": 26.7, "S": 23.9}}, "structure": {"cell": {"a": 6.57, "b": 11.402, "c": 6.488, "beta": 108.93}, "sites": [["Cu", "4a", 0, 0.0922, 0], ["Cu", "4a", 0.0041, 0.2573, 0.4819], ["Ga", "4a", 0.4955, 0.0851, 0.4945], ["Se", "4a", 0.3804, 0.4152, 0.1148], ["S", "4a", 0.3701, 0.0838, 0.1151], ["S", "4a", 0.3689, 0.2482, 0.6147]], "relaxed_in": "r²SCAN", "starting_structure": "a calculated one from the Open Quantum Materials Database"}, "ground_state": {"method": "r²SCAN", "program": "our DFT code", "energy_above_hull_meV_per_atom": 6, "magnetic_order": "none"}, "notes_on_the_results": {"notes": ["The remaining notes are on the crystal's structure and ground state.", "Another structure of this formula, one from OQMD in space group Cc too but with its atoms arranged differently, lies 5 meV per atom below the crystal."]}, "run_times": {"this_property": ["Our DFT code, r²SCAN single point with Bader charges (12 atoms, 432 k-points): 38 s on 16 vCPUs (AMD EPYC)."]}}